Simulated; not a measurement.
{"formula": "InCrSbF6", "space_group": "P1", "property": "band gap and magnetic moments under pressure", "method": {"name": "r²SCAN+U+rVV10 (U = 1 eV on Cr), from cells of slightly less and more volume with the shape and atoms relaxed, at 0 K", "program": "dft", "known_error": "In our tests of r²SCAN on nine mostly stiff crystals without moments, the gap's dE/d ln V was on average 1.0 eV from the measured one and its dE/dP 7 meV per GPa, though a soft crystal's error per GPa can be many times that, and those tests say nothing of a magnet's slopes."}, "notes": ["Its molecules, chains or layers are only weakly bound to one another, so the modulus, and any slope per GPa, is rough.", "The slopes leave out spin–orbit coupling, which can change them.", "The remaining notes are on the crystal's structure and ground state.", "In our tests on five chlorides and bromides, the gap in r²SCAN with a U was up to 1.5 eV too narrow. We have tested no fluoride, whose gap may be several eV too narrow.", "r²SCAN+U+rVV10 can choose the wrong magnetic order, or give one to a crystal that really has none."], "caution": "The crystal's structure or ground state is in some doubt; see the notes after the results.", "structure": {"cell": {"a": 4.595, "b": 5.529, "c": 6.039, "alpha": 110.47, "beta": 93.13, "gamma": 89.45}, "sites": [["In", "1a", 0, 0, 0], ["Cr", "1a", 0.572, 0.3093, 0.7004], ["Sb", "1a", 0.4927, 0.6747, 0.3376], ["F", "1a", 0.3752, 0.3063, 0.2938], ["F", "1a", 0.3557, 0.5721, 0.9405], ["F", "1a", 0.3783, 0.04, 0.7728], ["F", "1a", 0.7405, 0.5886, 0.6018], ["F", "1a", 0.795, 0.0264, 0.4836], ["F", "1a", 0.8381, 0.5346, 0.1654]], "relaxed_in": "r²SCAN+U+rVV10 (U = 1 eV on Cr)", "starting_structure": "a calculated one from the Alexandria database"}, "values": {"gap_slope_with_pressure_meV_per_GPa": -120, "gap_slope_with_log_volume_eV": 2.49, "least_direct_gap_slope_with_log_volume_eV": 3.82, "log_moment_slope_with_log_volume": 0.01, "hydrostatic_bulk_modulus_GPa": 20.8}, "ground_state": {"method": "r²SCAN+U+rVV10", "program": "dft", "energy_above_hull_meV_per_atom": 259, "band_gap_eV": 2.43, "band_gap_with_spin_orbit_eV": 2.43, "magnetic_order": "ferromagnetic", "kind_of_order_is_decided_in_this_method": false}, "notes_on_the_results": {"notes": ["With 2% less and more volume (steps of 0.02 in ln V), and the shape and atoms relaxed, in the same magnetic order, the pressure changes by +0.45 and −0.38 GPa, which is a bulk modulus of 20.8 GPa. Each 1% of volume changes a by 0.67%, b by 0.11% and c by 0.24%, and the angles too.", "The r²SCAN+U+rVV10 gap changes by −50 meV when squeezed and by +49 meV when stretched, so dE/d ln V is 2.49 eV and dE/dP is −119.9 meV per GPa.", "The least direct gap changes by −78 meV when squeezed and by +74 meV when stretched, so its dE/d ln V is 3.82 eV and its dE/dP is −183.9 meV per GPa.", "The integral of the spin density's size, which is 0.46 μB per atom, changes by −0.01% when squeezed and by +0.01% when stretched, so d ln m/d ln V is 0.01. The net moment doesn't change.", "The remaining notes are on the crystal's structure and ground state.", "The crystal's relaxation moved far from the starting structure.", "The magnetic order is undecided, since the lowest states are too close to rank with confidence.", "The gap depends on the order: in r²SCAN+U+rVV10 and on the same k-points, another state, with opposed spins and no net moment, has a gap that is 0.28 eV wider."]}, "run_times": {"this_property": ["r²SCAN+U+rVV10 relaxation in a fixed cell, 11 runs (9 atoms, 280 k-points, spin-polarised): from 24 s (1 step) to 76 s (6 steps) on 16 vCPUs (AMD EPYC), summing to 10 min.", "r²SCAN+U+rVV10 single point with band energies, 3 runs (9 atoms, 280 k-points, bands at 107 k-points, spin-polarised): 18 to 53 s each on 16 vCPUs, summing to 96 s.", "Together these used 3.2 vCPU-hours."]}}